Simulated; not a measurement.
{"formula": "Ta4Cr2Ge3C3", "space_group": "C2/c", "property": "orbital make-up of the electronic states", "method": {"name": "r²SCAN, with Löwdin's projections of the states", "program": "our DFT code", "known_error": "In our tests on 61 crystals, our DFT code and VASP agreed within 0.05 eV on a centre and 1 point on a share nine times in ten, but another choice of orbitals often changes a share by 10 to 60% of itself, and typically moves a centre by 0.1 eV, or by 0.3 for an early metal's d and 0.7 for a metal's p."}, "notes": ["Our DFT code projects the states on free atoms' orbitals, made orthogonal by Löwdin's method, and our own script averages over energy, so counts and shares are approximate.", "A shell's centre is the mean energy of the middle 80% of its filled states, over all its element's atoms, and its marks are the means around their 10% and 90% points. Its count includes its share of the bonds, so a formally empty shell has one too.", "Energies are from the Fermi level, and states are counted down to −17 eV. A shell may have gaps between its marks, so its centre is a mean and needn't be a level. Weight in a distant band can pull a mark far out, and the centre too.", "Densities of states are of both spins, and are converged to about 5%, except beside narrow peaks and in dips. Those at the Fermi level are averaged over about 0.1 eV, so beside a steep edge they take in its tail.", "The rest of the states lies in shells that aren't named, such as most elements' outer s, or in no orbital, as between the atoms. Most metals' empty p shells aren't projected on, so their neighbours' counts and shares take in part of that weight.", "These states are calculated without spin–orbit coupling, which would split Ta 5d.", "The remaining notes are on the crystal's structure and ground state.", "r²SCAN puts the magnetic metals Cr, Fe and Co too low in energy beside many of their compounds, so one that has been made can seem unstable, most of all where that element is among its competing phases.", "r²SCAN can give a metal moments that are too large, or that the real one lacks, and can choose the wrong order."], "values": {"filled_shells": {"Ta 5d": {"electrons_per_atom": 3.9, "centre_eV": -3.79, "lower_mark_eV": null, "upper_mark_eV": -0.7}, "Cr 3d": {"electrons_per_atom": 5.0, "centre_eV": -2.54, "lower_mark_eV": -6.1, "upper_mark_eV": -0.5}, "Ge 4s": {"electrons_per_atom": 1.4, "centre_eV": -9.26, "lower_mark_eV": -11.4, "upper_mark_eV": -4.8}, "Ge 4p": {"electrons_per_atom": 2.8, "centre_eV": -3.75, "lower_mark_eV": -7.9, "upper_mark_eV": -1.2}, "C 2p": {"electrons_per_atom": 3.3, "centre_eV": -4.94, "lower_mark_eV": -6.6, "upper_mark_eV": -2.9}}, "states_at_the_fermi_level_per_eV_per_atom": 0.44, "mean_states_per_eV_per_atom_in_ranges_from_the_fermi_level": {"−1.5 to 0 eV": 0.48, "−0.3 to 0 eV": 0.49, "0 to 0.3 eV": 0.37, "0 to 1.5 eV": 0.45}, "shares_at_the_fermi_level_percent": {"Ta 5d": 38, "Cr 3d": 37, "Ge 4p": 15, "C 2p": 5, "Ge 4s": 2, "the rest": 3}, "states_at_the_fermi_level_per_eV_per_atom_of_its_element": {"Ta 5d": 0.5, "Cr 3d": 0.97, "Ge 4s": 0.029, "Ge 4p": 0.26, "C 2p": 0.094}}, "structure": {"cell": {"a": 9.488, "b": 5.479, "c": 12.738, "beta": 104.33}, "sites": [["Ta", "8f", 0.1149, 0.0881, 0.0947], ["Ta", "8f", 0.2212, 0.0806, 0.405], ["Cr", "8f", 0.0508, 0.4194, 0.9134], ["Ge", "4e", 0, 0.8853, 0.25], ["Ge", "8f", 0.1515, 0.4311, 0.2505], ["C", "4c", 0.25, 0.25, 0], ["C", "8f", 0.0836, 0.2509, 0.4997]], "relaxed_in": "r²SCAN", "starting_structure": "a calculated one from the Open Quantum Materials Database"}, "ground_state": {"method": "r²SCAN", "program": "our DFT code", "energy_above_hull_meV_per_atom": 68, "magnetic_order": "antiferromagnetic"}, "notes_on_the_results": {"notes": ["Part of Ta 5d lies far down, among the s bands, which pull its lower mark down to −9.2 eV, so that isn't given as a value.", "Within 1.5 eV of the Fermi level the density of states, per eV and atom and averaged over about 0.1 eV, is highest (0.59) at −1.00 eV. Within 1.5 eV of the Fermi level it is lowest (0.35) at +0.15 eV."]}, "run_times": {"this_property": ["Our DFT code, r²SCAN single point with density of states (48 atoms, 84 k-points, 504-point k-mesh for the density of states, spin-polarised): 9.4 min on 16 vCPUs (Intel Xeon)."]}}